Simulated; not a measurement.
{"film": "amorphous TiSi₂O₆", "guest": "Rh", "method": "Plane-wave PAW DFT in our DFT code, at Γ, in fixed periodic cells with one added atom of the guest. Many starts were proposed by a learned potential, and r²SCAN found every structure here, with a cutoff of 330 eV, coarse grids and a held total spin. Energies are single points at those structures, with a free spin and the program's search for lower electronic states, in r²SCAN, r²SCAN+rVV10 and PBEsol at 570 eV, and in HSE06 and DD-PBE0 at 510 eV. (The cutoffs are smooth, and the program's warnings quote their upper ends, 10% higher.) Another method may prefer another site, spin or path than r²SCAN's. DD-PBE0 is PBE0 with 1/ε∞ of exact exchange, here 0.37. A full shell with a wide gap was tested for a magnetic state only in r²SCAN. There is no spin–orbit coupling, and no thermal or zero-point term. A cell's highest filled and lowest empty Kohn–Sham levels are given where they lie at the guest, shifted for its images, which can put them outside the gap.", "cells": "The film is modelled by 5 periodic cells, with no surface, which were chosen from 8 for a low energy and a wide gap. They were quenched from the melt, with springs to keep hot anions from pairing: 3 by the learned potential NEP89, under 1 GPa, at a median of about 10 K/ps and 2 by the learned potential PET-MAD-S 1.6 at a median of about 300 K/ps. The learned potential PET-MAD-S 1.6 then annealed each briefly and kept whichever of 210 or more local disturbances lowered it, and r²SCAN+rVV10 relaxed it to zero stress. This record uses 2 of them.", "check_against_measurements": "We found no measured energy of solution or charge level to check these against. Ten ions' bonds in silica, two silicate glasses and As₂Se₃ were a mean of 3.7% from those in X-ray absorption, and mostly too long, which missed our mark of 3%. The measured ions have compensating charges nearby, which these lack, and six are in a glass of another composition.", "known_errors": "Cells scatter by a median 0.14 eV, and in 10 trials another seed's first search moved the stablest energy by a mean of 0.15 eV (each about 6% of a typical one), and at worst by 0.65 eV. In cells four times as large, 9 energies at charge +1 moved by a mean of 0.02 eV (about 1%), 16 at +2 by 0.10 eV (2%), and 10 at higher charges by 0.25 eV (5%), and at worst by 0.53 eV. About a tenth of charged sites have a potential that is centred away from the guest, and can be further off. VASP's r²SCAN, at the same structures, differed from 21 energies of solution by a mean of 0.04 eV (1.5%). A search twice as hard found a site over 0.1 eV lower for 16 of 81 charges, and ended that much higher for 3. Real films have rarer and deeper sites, and other defects, than a few small cells do, and their density may differ.", "film_alone": {"atoms_in_a_cell": {"O": 72, "Si": 24, "Ti": 12}, "density_g_per_cm3": 2.47, "r²SCAN_permittivity_at_Γ_as_a_median_of_three_cells": {"static": 5.7, "optical": 2.7}, "gap_at_Γ_eV": {"r²SCAN": 3.78, "r²SCAN+rVV10": 3.78, "PBEsol": 3.38, "HSE06": 5.08, "DD-PBE0": 7.1}}, "definitions": "An energy of solution is that of moving one atom from its own crystal (fcc Rh, relaxed in each semilocal method on a dense mesh), or from the vacuum, to the lowest site found in a cell. Any electrons go to or from the middle of that method's gap. A real contact sets another Fermi level, and each eV higher adds the charge × 1 eV, so a negative energy needn't mean that the metal dissolves. A charge is the whole cell's, and needn't be the guest's oxidation state. Its images are corrected by Kumagai and Oba's scheme. Charges from −1 to +3 were tried. A learned potential relaxed over 100 starts in a cell, in its voids and its bonds, and at each charge r²SCAN relaxed the lowest few and some others. In cell 1 r²SCAN also started from low sites found there for Co, Ir, Mo and Ru. In cell 2 r²SCAN also started from low sites found there for Ag, Al and Ir. The guest replaces no atom, so a slow reaction with the film could end lower. A charge has values only if r²SCAN leaves no loose electron, hole or spin in the film in at least half of the cells, though the film's own bonds may take up or give a pair of electrons. A level under 0 or over the gap lies in a band. Two of the film's atoms count as bonded up to 0.33 Å over their covalent radii's sum, unless both are Si, Ge, B or P and they share two or more N, O or C neighbours. A bond is listed as broken or made only if their distance also changes by over 0.5 Å, and a metal's contacts with metals, Si or Ge aren't listed.", "stablest_charge_at_mid-gap": {"r²SCAN": "+1", "r²SCAN+rVV10": "+1", "PBEsol": "+1", "HSE06": "+1", "DD-PBE0": "+1"}, "its_mean_energy_of_solution_eV": {"from_its_crystal": {"r²SCAN": 1.78, "r²SCAN+rVV10": 1.81, "PBEsol": 2.5}, "from_the_free_atom": {"r²SCAN": -3.62, "r²SCAN+rVV10": -3.98, "PBEsol": -4.17, "HSE06": -3.12, "DD-PBE0": -3.12}}, "references'_moments_μB": {"the_free_atom": 3.0}, "mean_charge_levels_over_the_valence_edge_eV": {"r²SCAN": {"+3/+2": 0.88, "+2/+1": 1.37, "+1/0": 2.66, "0/−1": 3.27}, "r²SCAN+rVV10": {"+3/+2": 0.88, "+2/+1": 1.39, "+1/0": 2.65, "0/−1": 3.25}, "PBEsol": {"+3/+2": 0.86, "+2/+1": 1.28, "+1/0": 2.18, "0/−1": 2.67}, "HSE06": {"+3/+2": 1.56, "+2/+1": 2.09, "+1/0": 3.62, "0/−1": 4.26}, "DD-PBE0": {"+3/+2": 2.54, "+2/+1": 3.21, "+1/0": 4.93, "0/−1": 5.6}}, "methods_agree_on": {"the_stablest_charge": true, "the_sign_from_its_crystal": true, "the_sign_from_the_free_atom": true}, "by_charge": {"−1": {"mean_from_its_crystal_eV": {"r²SCAN": 3.93, "r²SCAN+rVV10": 3.92, "PBEsol": 3.97}, "mean_from_the_free_atom_eV": {"r²SCAN": -1.47, "r²SCAN+rVV10": -1.86, "PBEsol": -2.7, "HSE06": -0.32, "DD-PBE0": 0.31}, "r²SCAN_lowest_sites": {"cell 1": {"from_its_crystal_eV": 3.41, "charge_correction_in_that_eV": 0.28, "film's_bonds_changed": {"made": {"Ti–O": 1}}, "neighbours_Å": "O 1.95, O 2.00, O 2.18, Ti 2.43, Ti 2.43", "guest's_Bader_charge_e": -0.03, "cell's_moment_μB": 0, "highest_filled_level": {"over_the_film's_valence_edge_eV": 2.6, "share_on_the_guest": 0.6}, "atoms_within_3.6_Å_of_the_guest_xyz": "O 1.52 -0.28 1.18; O -1.53 0.56 -1.17; O 1.04 -1.52 -1.16; Ti -2.21 0.86 0.55; Ti -0.13 1.93 -1.47; Ti 0.78 1.05 2.20; Ti 2.68 -0.81 -0.46; O -1.32 1.49 2.24; O 0.97 1.39 -2.83; Ti -0.04 -2.36 -2.31; O 0.74 3.24 -0.51; O 3.14 0.93 -0.79; O -3.21 -0.61 0.94; O -1.56 -2.86 -1.45"}, "cell 2": {"from_its_crystal_eV": 4.45, "charge_correction_in_that_eV": 0.28, "film's_bonds_changed": "none", "neighbours_Å": "O 2.04, O 2.21, Ti 2.29, Ti 2.49, O 2.61", "guest's_Bader_charge_e": -0.04, "cell's_moment_μB": 0, "highest_filled_level": {"over_the_film's_valence_edge_eV": 3.51, "share_on_the_guest": 0.73}, "atoms_within_3.6_Å_of_the_guest_xyz": "O -0.25 -0.77 1.87; O 0.16 0.85 -2.03; Ti -1.62 1.58 0.31; Ti -1.48 -1.83 0.82; O 0.01 2.44 0.91; O -2.42 1.20 -1.36; Si -1.41 1.10 -2.56; O -2.60 0.89 1.75; O -0.54 -3.24 0.18; Si 0.50 -0.37 3.25; O -3.07 -1.55 -0.10; Si 1.45 1.17 -3.02"}}}, "0": {"mean_from_its_crystal_eV": {"r²SCAN": 2.56, "r²SCAN+rVV10": 2.56, "PBEsol": 2.99}, "mean_from_the_free_atom_eV": {"r²SCAN": -2.85, "r²SCAN+rVV10": -3.22, "PBEsol": -3.68, "HSE06": -2.04, "DD-PBE0": -1.74}, "r²SCAN_lowest_sites": {"cell 1": {"from_its_crystal_eV": 2.48, "film's_bonds_changed": {"made": {"Ti–O": 1}}, "neighbours_Å": "O 2.05, O 2.08, O 2.23, Ti 2.51, Ti 2.51", "guest's_Bader_charge_e": 0.39, "cell's_moment_μB": 1.0, "guest's_Hirshfeld_moment_μB": 0.89, "highest_filled_level": {"over_the_film's_valence_edge_eV": 2.05, "share_on_the_guest": 0.81}, "atoms_within_3.6_Å_of_the_guest_xyz": "O -0.10 1.23 -1.64; O 0.26 -1.57 1.34; O -2.21 -0.20 0.17; Ti 0.67 -2.39 -0.39; Ti -1.93 1.01 -1.24; O 2.38 -1.81 -0.48; O -1.60 -2.61 -0.71; Si -2.69 -1.75 0.15; O -2.11 2.51 -0.20; O -0.43 2.89 1.81; Ti 1.14 1.66 -2.91; Si 0.67 -2.04 2.85"}, "cell 2": {"from_its_crystal_eV": 2.64, "film's_bonds_changed": "none", "neighbours_Å": "O 2.08, O 2.19, O 2.20, Ti 2.44", "guest's_Bader_charge_e": 0.3, "cell's_moment_μB": 1.0, "guest's_Hirshfeld_moment_μB": 0.87, "highest_filled_level": {"over_the_film's_valence_edge_eV": 2.1, "share_on_the_guest": 0.85}, "atoms_within_3.6_Å_of_the_guest_xyz": "O -0.39 -0.80 1.88; O 0.06 0.80 -2.03; O -0.16 2.02 0.87; Ti -1.91 1.50 0.28; Ti -1.64 -1.94 0.99; O -2.55 1.05 -1.39; Si -1.51 1.00 -2.59; O -0.65 -3.26 0.23; Si 0.39 -0.49 3.28; O -2.86 0.77 1.70; Si 1.35 1.11 -3.04; O -3.14 -1.60 -0.01"}}}, "+1": {"mean_from_its_crystal_eV": {"r²SCAN": 1.78, "r²SCAN+rVV10": 1.81, "PBEsol": 2.5}, "mean_from_the_free_atom_eV": {"r²SCAN": -3.62, "r²SCAN+rVV10": -3.98, "PBEsol": -4.17, "HSE06": -3.12, "DD-PBE0": -3.12}, "r²SCAN_lowest_sites": {"cell 1": {"from_its_crystal_eV": 1.67, "charge_correction_in_that_eV": 0.25, "film's_bonds_changed": {"broken": {"Si–O": 1, "Ti–O": 1}, "made": {"Ti–O": 1}}, "neighbours_Å": "O 2.01, O 2.02, O 2.04, O 2.12, Ti 2.49", "guest's_Bader_charge_e": 0.69, "cell's_moment_μB": 0, "highest_filled_level": {"over_the_film's_valence_edge_eV": 1.01, "share_on_the_guest": 0.76}, "atoms_within_3.6_Å_of_the_guest_xyz": "O 0.58 1.71 0.88; O -0.73 -1.79 -0.59; O -0.67 -0.69 1.80; O 0.67 1.09 -1.68; Ti -0.65 2.33 -0.59; Ti -1.99 -1.70 0.91; Si 1.90 1.28 1.72; Si 0.56 -1.17 2.79; O 1.72 -0.09 2.57; O -1.91 1.85 -1.82; Si -0.04 -2.82 -1.66; O 3.13 1.09 0.71; O -3.37 -0.81 0.32"}, "cell 2": {"from_its_crystal_eV": 1.89, "charge_correction_in_that_eV": 0.27, "film's_bonds_changed": "none", "neighbours_Å": "O 2.24, O 2.25, O 2.30, O 2.61, O 2.62, Ti 2.63", "guest's_Bader_charge_e": 0.82, "cell's_moment_μB": 2.0, "guest's_Hirshfeld_moment_μB": 1.78, "highest_filled_level": {"over_the_film's_valence_edge_eV": 1.18, "share_on_the_guest": 0.83}, "lowest_empty_level": {"over_the_film's_valence_edge_eV": 3.02, "share_on_the_guest": 0.83}, "atoms_within_3.6_Å_of_the_guest_xyz": "O -2.09 0.06 -0.82; O -0.88 0.55 2.00; O 0.59 -0.92 -2.02; O 1.57 2.08 -0.14; O 0.92 -2.45 0.01; Ti -2.36 0.75 0.87; Si 1.26 -2.36 -1.57"}}}, "+2": {"mean_from_its_crystal_eV": {"r²SCAN": 2.3, "r²SCAN+rVV10": 2.31, "PBEsol": 2.91}, "mean_from_the_free_atom_eV": {"r²SCAN": -3.1, "r²SCAN+rVV10": -3.48, "PBEsol": -3.76, "HSE06": -2.67, "DD-PBE0": -2.77}, "r²SCAN_lowest_sites": {"cell 1": {"from_its_crystal_eV": 2.27, "charge_correction_in_that_eV": 0.99, "film's_bonds_changed": {"broken": {"Si–O": 1, "Ti–O": 1}, "made": {"Ti–O": 1}}, "neighbours_Å": "O 2.01, O 2.04, O 2.11, O 2.16, O 2.31", "guest's_Bader_charge_e": 1.07, "cell's_moment_μB": 1.0, "guest's_Hirshfeld_moment_μB": 0.77, "highest_filled_level": {"over_the_film's_valence_edge_eV": -0.04, "share_on_the_guest": 0.58}, "lowest_empty_level": {"over_the_film's_valence_edge_eV": 1.65, "share_on_the_guest": 0.5}, "atoms_within_3.6_Å_of_the_guest_xyz": "O 1.39 1.19 0.82; O -0.74 1.77 -0.69; O -1.15 -1.20 -1.30; O 1.49 -0.14 -1.55; O 0.02 -2.20 0.70; Si -1.36 -2.41 -0.19; Ti 0.28 -1.01 -2.58; O -2.88 0.63 0.77; Ti -2.05 2.20 0.56; Ti 3.03 0.45 -0.55; O -2.64 -2.04 0.70; O -0.86 2.71 1.95; Ti 0.27 3.10 -1.57; Ti 1.29 2.34 2.25"}, "cell 2": {"from_its_crystal_eV": 2.33, "charge_correction_in_that_eV": 0.87, "film's_bonds_changed": {"made": {"Ti–O": 3}}, "neighbours_Å": "O 2.02, O 2.04, O 2.15, O 2.26, O 2.45", "guest's_Bader_charge_e": 1.06, "cell's_moment_μB": 1.0, "guest's_Hirshfeld_moment_μB": 0.85, "highest_filled_level": {"over_the_film's_valence_edge_eV": 0.2, "share_on_the_guest": 0.7}, "lowest_empty_level": {"over_the_film's_valence_edge_eV": 1.73, "share_on_the_guest": 0.71}, "atoms_within_3.6_Å_of_the_guest_xyz": "O -0.01 -1.23 1.60; O 0.10 1.42 1.47; O -0.01 -1.74 -1.27; O 0.22 2.05 -0.92; O -2.08 -1.30 0.07; Ti 1.27 0.18 2.42; Si -1.65 -1.54 1.63; Si -0.10 2.77 0.55; O 2.21 -0.55 -1.95; Si 1.41 -1.97 -2.05; O 2.76 -0.50 1.71; Ti -1.85 -2.34 -1.49; O -2.36 -0.43 2.56"}}}, "+3": {"mean_from_its_crystal_eV": {"r²SCAN": 3.32, "r²SCAN+rVV10": 3.32, "PBEsol": 3.74}, "mean_from_the_free_atom_eV": {"r²SCAN": -2.09, "r²SCAN+rVV10": -2.47, "PBEsol": -2.93, "HSE06": -1.68, "DD-PBE0": -1.76}, "r²SCAN_lowest_sites": {"cell 1": {"from_its_crystal_eV": 2.88, "charge_correction_in_that_eV": 2.1, "film's_bonds_changed": {"broken": {"Si–O": 1, "Ti–O": 2}, "made": {"Ti–O": 3}}, "neighbours_Å": "O 1.93, O 1.97, O 2.01, O 2.05, O 2.09, O 2.11", "guest's_Bader_charge_e": 1.49, "cell's_moment_μB": 0, "highest_filled_level": {"over_the_film's_valence_edge_eV": -1.01, "share_on_the_guest": 0.56}, "atoms_within_3.6_Å_of_the_guest_xyz": "O -1.91 -0.26 0.02; O 0.08 -0.75 1.81; O 0.16 -1.93 -0.53; O -0.08 0.84 -1.86; O -0.05 2.03 0.51; O 2.11 0.05 0.04; Ti 1.86 -1.82 0.28; Ti -0.26 2.74 -1.30; Ti -0.22 0.22 3.24; Ti -3.14 0.17 1.16; Si 0.65 2.82 1.77; Ti -1.08 -2.88 -1.59; Si 3.30 0.79 -0.89"}, "cell 2": {"from_its_crystal_eV": 3.76, "charge_correction_in_that_eV": 1.88, "film's_bonds_changed": {"made": {"Ti–O": 3}}, "neighbours_Å": "O 1.97, O 1.99, O 2.04, O 2.07, O 2.33", "guest's_Bader_charge_e": 1.32, "cell's_moment_μB": 0, "highest_filled_level": {"over_the_film's_valence_edge_eV": -0.97, "share_on_the_guest": 0.61}, "lowest_empty_level": {"over_the_film's_valence_edge_eV": 0.61, "share_on_the_guest": 0.57}, "atoms_within_3.6_Å_of_the_guest_xyz": "O 0.19 -1.12 1.61; O -1.74 -0.95 0.13; O 0.13 1.43 1.44; O 0.11 -1.62 -1.29; O 0.32 2.13 -0.89; Si -1.47 -1.39 1.72; Si 0.00 2.84 0.58; Ti 1.44 0.41 2.52; O 2.31 -0.40 -1.90; Si 1.55 -1.83 -2.05; Ti -1.71 -2.28 -1.58; O 2.86 -0.31 1.75; O -2.15 -0.27 2.64"}}}}, "doubts": ["Some of these results are doubtful; see the notes after them."], "notes_on_the_results": {"doubts": ["At charge +1 in cell 1, the film ends 0.06 eV lower in r²SCAN once the guest is taken out again, and that gain isn't counted.", "At charge +1, the cells' sites rank quite differently in PBEsol than in r²SCAN, so the mean there is probably too high, and its levels unsure.", "At charge +2 in cell 1, the film ends 0.06 eV lower in r²SCAN once the guest is taken out again, and that gain isn't counted."]}, "run_times": ["the guest's starting places, by geometry alone, 2 runs: 8 to 11 s each on 4 vCPUs (AMD EPYC 9755).", "relaxations with a learned potential, and not DFT, 20 runs (109 atoms): 5 to 23 s each on one shared H100.", "relaxations at each charge, in r²SCAN at the searches' cutoff, in our DFT code, 2 runs (109 atoms): 283 to 317 s each on one H100.", "relaxations at each charge, in r²SCAN at the searches' cutoff, in our DFT code, 11 runs (109 atoms): 494 to 1,951 s each on 4 vCPUs (AMD EPYC, AMD EPYC 9755).", "relaxations of the film with the guest taken out, in r²SCAN at the searches' cutoff, in our DFT code, 3 runs (108 atoms): 227 to 458 s each on 4 vCPUs (AMD EPYC 9755).", "single points in r²SCAN, with the search for lower states, in our DFT code, 2 runs (108 atoms): 199 to 344 s each on 8 vCPUs (AMD EPYC 9755).", "single points in r²SCAN, then r²SCAN+rVV10, then PBEsol, with the search for lower states, in our DFT code, 12 runs (108 to 109 atoms): 96 to 428 s each on 8 vCPUs (AMD EPYC, AMD EPYC 9755).", "single points in HSE06, then DD-PBE0, with the search for lower states, in our DFT code, 2 runs (108 atoms): 19 to 23 s each on one H200.", "single points in HSE06, then DD-PBE0, with the search for lower states, in our DFT code, 10 runs (109 atoms): 31 to 63 s each on one H100.", "the free atom in r²SCAN, in our DFT code (1 atoms): 34 s on 8 vCPUs (AMD EPYC).", "the free atom in r²SCAN+rVV10, in our DFT code (1 atoms): 91 s on 8 vCPUs (Intel Xeon).", "the free atom in PBEsol, in our DFT code (1 atoms): 21 s on 8 vCPUs (AMD EPYC).", "the free atom in HSE06, in our DFT code (1 atoms): 59 s on 8 vCPUs (Intel Xeon).", "the free atom in DD-PBE0, in our DFT code (1 atoms): 56 s on 8 vCPUs (AMD EPYC 9755).", "the guest's own crystal, relaxed in r²SCAN, in our DFT code (1 atoms): 12 s on 8 vCPUs (AMD EPYC).", "the guest's own crystal, relaxed in r²SCAN+rVV10, in our DFT code (1 atoms): 25 s on 8 vCPUs (Intel Xeon).", "the guest's own crystal, relaxed in PBEsol, in our DFT code (1 atoms): 13 s on 8 vCPUs (AMD EPYC)."]}